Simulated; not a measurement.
{"formula": "SrZnF4", "space_group": "Cmc2_1", "property": "relaxed structure and formation energy", "method": {"name": "r²SCAN", "program": "dft", "known_error": "On oxides and halides in our tests, it missed measured formation enthalpies by 0.07 eV per atom and volumes by 1% on average. Its competing phases and elements may have used any of our builds. Put on one zero, their energies agreed within 0.13 meV per atom in nine of ten, but about one magnetic run in fifty ended in another state."}, "notes": ["A learned potential took the relaxation's first steps, and DFT finished it. No distortion of lower symmetry was looked for, except any that an order of spins or orbitals brings, so the crystal may be unstable against one.", "The hull is built from a list of measured and predicted phases of these elements, in the same method. Most of those were relaxed by a learned potential and then loosely by DFT, which in a few left the potential's cell as it was.", "A label such as F1 counts that element's sites, in the structure's order.", "The formation energy is relative to fcc Sr (ferromagnetic in r²SCAN, unlike the real metal; the moments lower that metal by about 8 meV per Sr atom), hcp Zn and F₂ molecules.", "The gap of a halide in r²SCAN is typically 25 to 35% too narrow, by our tests."], "structure": {"cell": {"a": 4.013, "b": 14.542, "c": 5.621}, "sites": [["Sr", "4a", 0, 0.1598, 0], ["Zn", "4a", 0, 0.415, 0.0525], ["F", "4a", 0, 0.0856, 0.5807], ["F", "4a", 0, 0.2966, 0.2541], ["F", "4a", 0, 0.3338, 0.7694], ["F", "4a", 0, 0.4624, 0.4048]], "relaxed_in": "r²SCAN", "before_relaxation": {"source": "a calculated one from the Alexandria database", "space_group": "Cmc2_1", "cell": {"a": 4.054, "b": 14.922, "c": 5.724}, "sites": [["Sr", "4a", 0, 0.1624, 0], ["Zn", "4a", 0, 0.4161, 0.0538], ["F", "4a", 0, 0.0874, 0.5888], ["F", "4a", 0, 0.2965, 0.2554], ["F", "4a", 0, 0.3352, 0.7703], ["F", "4a", 0, 0.4618, 0.4085]]}}, "values": {"formation_energy_eV_per_atom": -3.401, "energy_above_hull_meV_per_atom": 15, "cohesive_energy_eV_per_atom": 4.53, "band_gap_eV": 5.14, "gap_is_direct": false, "least_direct_gap_eV": 5.43, "density_g_per_cm3": 4.64, "volume_Å3_per_atom": 13.67, "magnetic_order": "none", "dimensions_of_bonding": 3, "is_polar": true, "nearest_neighbours_Å": {"Zn–F": 1.97, "Sr–F": 2.45}, "neighbours": {"Sr": "9 F at 2.45 to 2.84 Å", "Zn": "6 F at 1.97 to 2.10 Å [ZnF₆ octahedron, angles 76 to 102°]", "F1": "2 Zn at 2.01 Å (171° apart) and 1 Sr at 2.59 Å", "F2": "1 Zn at 2.06 Å and 3 Sr (1 at 2.45 and 2 at 2.52 Å)", "F3": "1 Zn at 1.98 Å and 3 Sr (2 at 2.52 and 1 at 2.84 Å)", "F4": "2 Zn at 1.97 and 2.10 Å (134° apart) and 2 Sr at 2.73 Å"}, "shortest_distances_of_other_pairs_Å": {"Sr–Zn": 3.4, "Zn–Zn": 3.74}, "lowest_mixture_of_other_formulas": [{"formula": "SrF2", "space_group": "Fm-3m", "share_of_atoms": 0.5, "formation_energy_eV_per_atom": -4.24, "structure_is_from": "the Materials Project"}, {"formula": "ZnF2", "space_group": "P4_2/mnm", "share_of_atoms": 0.5, "formation_energy_eV_per_atom": -2.591, "structure_is_from": "the Materials Project"}], "energy_above_that_mixture_meV_per_atom": 15}, "measured": ["Measured on SrZnF4 (I41/a): volume 14.42 Å³/atom (diffraction)."], "notes_on_the_results": {"notes": ["Through its 9 F, Sr shares faces with 2 Sr and 2 Zn, edges with 4 Sr and 1 Zn, and corners with 4 Zn. Through its 6 F, Zn shares faces with 2 Sr, an edge with 1 Sr, and corners with 4 Sr and 4 Zn (Zn–F–Zn 134 to 171°).", "Another structure of this formula, a measured one (COD 1529059) in space group I4_1/a, lies 2 meV per atom above the crystal, which counts as a tie, and its volume is about 5% larger.", "The relaxed crystal is itself among the listed phases, one built by analogy with a form of BaZnF₄.", "No moments survive from a start with parallel spins.", "The band gap is indirect, from the zone-boundary point k = (0.5, 0.5, 0) to Γ. The least direct gap lies at Γ. Here k is in the reciprocal axes of the conventional cell."]}, "run_times": {"relaxation_and_ground_state": ["The learned potential PET-MAD, first guess at the structure, which DFT may not use (12 atoms): 19 s on 4 vCPUs (AMD EPYC).", "r²SCAN single point, 2 runs (12 atoms): 14 s (60 k-points, spin-polarised) and 15 s (216 k-points) on 4 vCPUs (AMD EPYC).", "r²SCAN relaxation (12 atoms, 60 k-points, 4 steps): 16 s on 4 vCPUs (AMD EPYC).", "r²SCAN single point with band energies, 2 runs (12 atoms, 60 k-points): 12 s (bands at 12 k-points) and 22 s (bands at 83 k-points) on 4 vCPUs (AMD EPYC).", "Together these used 6.5 vCPU-minutes."]}}